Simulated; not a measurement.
{"formula": "Ba2RhZn3", "space_group": "Fmmm", "property": "optical response and colour of a metal", "method": {"name": "r²SCAN", "program": "dft", "known_error": "In our tests on 21 metals, its reflectance near 633 nm missed the measured one by 4 percentage points in the median, but by 19 to 28 in copper, TiN and AuAl₂, and in an earlier test by 38 in VN."}, "notes": ["The spectrum is that of independent particles, without local fields or spin–orbit coupling. The free electrons' damping isn't calculated, but taken as 0.1 eV. The transitions between bands are smeared by 0.1 eV, and their lifetimes, which would smooth peaks and dips, are left out.", "A reflectance is a flat surface's at normal incidence, and the colour is that of its mirror reflection in daylight. They and ε are means over polarisations. The film is free-standing and has that mean ε, and the sunlight is AM1.5G. The sphere is far smaller than the wavelength, and a value for a range is a mean over photon energy. The dip is the lowest clear local minimum from 390 to 750 nm, and its place is only rough.", "The lowest plasmon is taken as the first energy at which ε₁ rises through zero with an ε₂ under 2, or under 5 if that zero is sharp. The strongest peak of energy loss can lie far higher. Over 8 eV ε₁ often grazes zero, so the plasmon can be many eV wide, and another zero could have counted. Its energy hasn't been tested against measurement."], "structure": {"cell": {"a": 9.134, "b": 9.235, "c": 15.269}, "sites": [["Ba", "8f", 0.25, 0.25, 0.25], ["Ba", "8h", 0, 0.2435, 0], ["Rh", "8i", 0, 0, 0.1609], ["Zn", "8i", 0, 0, 0.3244], ["Zn", "16n", 0.2444, 0, 0.086]], "relaxed_in": "r²SCAN", "starting_structure": "a calculated one from the Alexandria database"}, "values": {"unscreened_plasma_energy_of_free_electrons_eV": 3.6, "least_unscreened_plasma_energy_over_polarisations_eV": 2.72, "polarisation_of_plasmon_and_onset": "along a", "lowest_plasmon_eV": 9.62, "interband_onset_eV": null, "reflectance_percent": {"450 nm": 53, "550 nm": 56, "633 nm": 57, "650 nm": 57}, "permittivity_at_633_nm": {"ε1": -5.4, "ε2": 15}, "dip_in_reflectance": {"wavelength_nm": 470, "reflectance_percent": 51}, "interband_ε2": {"0.5 eV": 43, "0.75 eV": 34, "1 eV": 27, "1.25 eV": 22, "1.5 eV": 17, "2 eV": 14, "3 eV": 7.8, "5 eV": 3.2}, "plasmonic_quality_−ε1/ε2_at_633_nm": 0.37, "colour_CIELAB": {"L*": 80, "a*": 1, "b*": 2, "C*": 3}, "sunlight_absorbed_by_an_opaque_piece_percent": 40, "daylight_through_a_10_nm_film_percent": 33, "width_of_hyperbolic_range_eV": 0.0, "absorption_of_a_small_sphere_in_water_um2_per_um3": {"400 to 700 nm": 23, "700 to 1350 nm": 6.9}, "mean_interband_ε2_from_800_to_2500_nm": 28}, "ground_state": {"method": "r²SCAN", "program": "dft", "energy_above_hull_meV_per_atom": 79, "magnetic_order": "none"}, "notes_on_the_results": {"notes": ["The free electrons' plasma energy is 3.60 eV (4.2 along a, 2.7 along b and 3.8 along c). The plasmon is given for light polarised along a, where the crystal conducts best. With the transitions between bands, the lowest plasmon lies at 9.62 eV, where that polarisation's ε₁ rises through zero and ε₂, with the free electrons' part, is 1.1.", "Up to 8 eV, the mean ε₂ of the transitions between bands has a local peak of 4.1 at 5.9 eV. For light polarised along a, the ε₂ of the transitions between bands is already over 1 at 0.3 eV, the lowest energy that is looked at, so no onset is given. A clear window, in which it stays under 1 just above the plasmon, is looked for only where the plasmon lies under 5 eV.", "At 633 nm, by axis, ε is −7.0 + 15i along a, −0.02 + 12i along b and −9.2 + 17i along c. Depending on the polarisation, it reflects 60% along a, 46% along b and 64% along c, a contrast of 18 points.", "Between 0.5 and 5 eV, a small sphere of it in water absorbs with its most prominent peak at 4.10 eV, where its cross-section for each volume is 109 μm² per μm³ and ε is −3.2 + 2.6i for the polarisation that absorbs most. The sphere's plasmon needs ε₁ near −3.5 and a small ε₂.", "From 3.81 eV to 5.85 eV, ε₁ is negative for one polarisation and positive for another, and that is the widest of several such stretches. But to count as hyperbolic it has to be larger in size than ε₂ in both, and no such range is 0.05 eV wide. Within that stretch it comes nearest at 4.80 eV, where ε is −1.5 + 2.8i along a, 2.4 + 3.4i along b and −1.5 + 2.5i along c."]}, "run_times": {"this_property": ["r²SCAN single point with independent-particle optics (12 atoms, 180 k-points, 194 bands, k·p interpolation between the k-points): 4.3 min on 4 vCPUs (AMD EPYC)."]}}